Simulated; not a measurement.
{"formula": "Sc4Mg5Zr4", "space_group": "I4/m", "property": "a calculation that gave no result", "of": {"calculation": "magnetocrystalline anisotropy", "settings": {"functional": "r2SCAN", "self-consistent": false}}, "method": {"name": "magnetocrystalline anisotropy, for the crystal as relaxed in r²SCAN", "program": "dft"}, "notes": ["The remaining notes are on the crystal's structure and ground state.", "r²SCAN can give a metal moments that are too large, or that the real one lacks, and can choose the wrong order."], "caution": "The crystal's structure or ground state is in some doubt; see the notes after the results.", "structure": {"cell": {"a": 13.531, "c": 3.336}, "sites": [["Sc", "8h", 0.1467, 0.248, 0], ["Mg", "2a", 0, 0, 0], ["Mg", "8h", 0.3209, 0.4517, 0], ["Zr", "8h", 0.0503, 0.6249, 0]], "relaxed_in": "r²SCAN", "starting_structure": "a calculated one from the Alexandria database"}, "ground_state": {"method": "r²SCAN", "program": "dft", "energy_above_hull_meV_per_atom": 67, "magnetic_order": "ferromagnetic", "kind_of_order_is_decided_in_this_method": false}, "notes_on_the_results": {"notes": ["The anisotropy is not settled, since the spins' response to spin–orbit coupling could not be solved.", "The remaining notes are on the crystal's structure and ground state.", "The magnetic order is undecided, since the lowest states are too close to rank with confidence."]}, "run_times": {"this_calculation": ["r²SCAN single point with force-theorem magnetic anisotropy, stopped by an error (13 atoms, 135 k-points, spin-polarised): 84 s on 16 vCPUs (Intel Xeon)."]}}